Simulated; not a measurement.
{"material": "amorphous InGaZnO₄", "defect": "Sn in place of In", "method": "These results are calculated by density functional theory, in the hybrid HSE06 unless a key names another functional. The film is modelled by 6 periodic cells, with no surface, which were chosen from 8 for a low energy and a wide gap. First the learned potential PET-MAD-S 1.6 quenched them from the melt at about 60 K/ps, with springs to keep hot anions from pairing. r²SCAN then aged each by keeping whichever of over 100 local disturbances lowered it, and r²SCAN+rVV10 relaxed it to zero stress. Plain r²SCAN then relaxed its atoms once more. Each site is a random In atom of a cell. The film only relaxes about the defect, and isn't melted or annealed with it, so an impurity that was there during growth may be bonded otherwise. Our plane-wave PAW DFT code relaxed each charge at fixed volume and spin, first in r²SCAN (500 eV) from distorted starts and from the neighbouring charges' structures, and then in HSE06 (450 eV) from the best of those, at the k-point (¼, ¼, ¼), with Γ too for the band edges. Spin–orbit coupling and zero-point motion are left out. Charged cells have Kumagai and Oba's correction, and vertical levels that of Gake et al., both in our own code, with the film's dielectric constants from perturbation theory in r²SCAN, at Γ in one to three of its cells.", "known_error": "In our tests, mostly on vacancies, H and main-group guests in oxides and nitrides, a site's thermodynamic level in HSE06 moved by 0.05 eV in VASP at the same structures (root mean square), by 0.2 in a cell four times as large, and by 0.2 with 60% more starts, which moved a mean of six sites by 0.1. Most hardly moved, and a few by 1 eV or more. Those starts moved HSE06's vertical levels by 0.4 eV, and formation energies in both HSE06 and r²SCAN by 0.2, apart from two sites in Si₃N₄. Where we compared them, HSE06's gaps of such cells lay from about 1.5 eV under measured ones (SiO₂ and AlN) to about 1 over (Nb₂O₅), so whether a level near an edge is in a real film's gap isn't settled.", "check_against_measurements": "In HSE06, eleven vertical levels in amorphous oxides were 0.9 eV from measured absorption, photoemission and detrapping energies (root mean square), which misses our bar of 0.6, though an absorption also has the attraction that these leave out. The error in a change was 1.2 eV, against 2.1 for predicting none. HSE06's thermodynamic levels in two silicate glasses failed against redox potentials in melts: under 80% of pairs were in order, and changes were worse than predicting none. A melt compensates each charge and these cells don't, and the errors follow the defect's charge, by about 1 eV for each unit.", "definitions": "A level is the Fermi level at which two relaxed charges are equal in energy, whatever barrier lies between them. A vertical level keeps the atoms of its first charge, and has no attraction between electron and hole. Each method's edges are its own highest filled and lowest empty levels of the same cell with nothing added. They can be tail states, and they and the film's own traps can lie on the miscoordinated atoms that a fast quench leaves. U is the level at which a charge gains an electron less that at which it loses one. It is given only at sites where every carrier is on or beside the defect, and the spin on the Sn changes in both steps with no bond between anions made or broken, so its mean needn't be the difference of the mean levels. A carrier counts as spread if under about half of it lies in a sphere of 15 atoms' volume. So small a cell can't hold a shallow, hydrogen-like state. A state with no unpaired electron is spin-restricted. Each method has its own state of each charge, which is the lowest that it found, except that one with a spread carrier has to be 0.7 eV lower to count, and one with a carrier trapped elsewhere 0.5 eV. Charges that weren't tried can be lower, as the film itself can trap further carriers. A bond is any contact within 0.45 Å of the covalent radii's sum that no third atom bridges at over 80°. Formation energies have the Fermi level at the method's own valence edge, and exchange atoms with grey Sn and tetragonal In. They leave out what the glass itself gained, where undoing the defect shows a gain. If the Sn held all the change, its formal valence would be the charge plus 3. An atom's spin or share is that in its Voronoi cell.", "charges_tried": ["+1", "0", "−1"], "site": "5 of 6", "place_angstrom": [5.61, 6.95, 5.17], "bonds_of_the_In_that_was_there_in_r2scan": "O at 2.08, O at 2.14, O at 2.17, O at 2.19, O at 2.25 Å", "the_host_cells_atoms_by_number_of_bonds_in_r2scan": {"Ga": {"4": 8, "5": 6, "6": 1}, "In": {"5": 9, "6": 6}, "O": {"3": 26, "4": 33, "5": 1}, "Zn": {"4": 9, "5": 6}}, "structure_before_relaxing_made_from_the_r2scan_host": {"lattice_angstrom": [[10.6, -0.059, 0.395], [-0.066, 11.175, 0.141], [0.393, 0.138, 10.858]], "positions_angstrom": {"Ga1": [1.38, 1.58, 4.5], "Ga2": [7.53, 7.0, 7.79], "Ga3": [9.62, 3.79, 11.62], "Ga4": [6.83, 8.03, 1.94], "Ga5": [9.24, 5.79, 5.77], "Ga6": [1.79, 3.6, 10.09], "Ga7": [7.7, 9.01, 9.91], "Ga8": [8.9, 9.95, 2.84], "Ga9": [10.63, 9.94, 10.48], "Ga10": [6.16, 10.02, 4.34], "Ga11": [10.18, 0.3, 7.82], "Ga12": [4.55, 5.73, 8.02], "Ga13": [0.6, 0.94, 1.08], "Ga14": [3.79, 7.86, 2.95], "Ga15": [2.96, 10.73, 3.1], "In16": [4.74, 8.88, 8.29], "In17": [4.04, 1.18, 6.01], "In18": [6.97, 5.19, 2.85], "In19": [2.23, 6.42, 6.03], "In20": [8.05, 1.34, 9.71], "In21": [6.56, 4.03, 5.97], "In22": [4.73, 2.64, 8.94], "In23": [10.04, 5.07, 8.82], "In24": [2.7, 0.05, 8.93], "In25": [8.59, 1.82, 3.44], "In26": [10.65, 8.45, 7.77], "In27": [0.81, 7.82, 3.64], "In28": [9.82, 7.12, 0.9], "In29": [0.23, 4.5, 3.02], "O30": [0.6, 2.84, 11.37], "O31": [8.21, 6.08, 9.19], "O32": [2.21, 4.14, 2.46], "O33": [0.51, 6.43, 2.05], "O34": [2.48, 11.25, 4.87], "O35": [0.88, 3.6, 8.49], "O36": [1.32, 8.24, 10.39], "O37": [10.33, 5.34, 10.89], "O38": [8.12, 6.76, 2.06], "O39": [5.58, 7.15, 3.04], "O40": [2.74, 2.77, 5.14], "O41": [0.54, 1.57, 6.31], "O42": [2.83, 6.67, 3.99], "O43": [5.39, 4.55, 9.18], "O44": [3.86, 10.44, 7.25], "O45": [8.47, 1.33, 7.61], "O46": [1.84, 1.09, 2.49], "O47": [6.68, 8.7, 5.5], "O48": [3.15, 2.37, 10.46], "O49": [8.86, 3.96, 2.55], "O50": [7.97, 11.05, 4.67], "O51": [1.2, -0.35, -0.07], "O52": [6.78, 8.56, 8.34], "O53": [3.13, 1.77, 7.86], "O54": [9.65, 8.81, 4.06], "O55": [5.58, 0.54, 4.77], "O56": [8.51, 3.34, 10.25], "O57": [6.19, 5.92, 7.02], "O58": [2.16, 9.14, 2.52], "O59": [5.65, 2.38, 6.96], "O60": [4.06, 10.01, 10.06], "O61": [4.07, 7.58, 6.56], "O62": [4.29, 9.35, 4.07], "O63": [10.51, 2.56, 4.36], "O64": [3.48, 7.29, 1.2], "O65": [7.12, 10.67, 10.28], "O66": [7.86, 2.65, 5.19], "O67": [10.95, 5.73, 5.14], "O68": [5.98, 4.92, 0.96], "O69": [9.68, 0.44, 2.34], "O70": [9.35, 9.18, 1.2], "O71": [4.34, 11.2, 1.99], "O72": [1.4, 8.38, 5.66], "O73": [4.21, 7.08, 9.25], "O74": [0.95, 6.62, 7.83], "O75": [9.0, 7.33, 6.73], "O76": [7.11, 1.85, 1.99], "O77": [5.32, 4.84, 4.45], "O78": [6.61, 8.07, 11.09], "O79": [1.01, 10.21, 8.31], "O80": [9.51, 10.02, 7.08], "O81": [9.87, 11.61, 9.85], "O82": [7.02, 9.69, 2.68], "O83": [9.47, 8.56, 9.65], "O84": [2.6, 5.19, 10.42], "O85": [4.55, 2.83, 2.53], "O86": [6.02, 1.85, 10.33], "O87": [9.13, 4.42, 7.02], "O88": [7.72, 5.6, 4.8], "O89": [3.25, 4.88, 7.04], "Zn90": [2.38, 8.95, 0.52], "Zn91": [7.26, 0.97, 6.08], "Zn92": [7.14, 4.77, 10.0], "Zn93": [3.66, 4.05, 3.83], "Zn94": [3.07, 9.4, 5.75], "Zn95": [8.57, 9.28, 5.63], "Zn96": [1.99, 3.18, 6.99], "Zn97": [5.28, 6.62, 10.97], "Zn98": [5.12, -0.26, 0.12], "Zn99": [5.55, 1.21, 2.92], "Zn100": [2.28, 5.76, 1.36], "Zn101": [5.82, 2.95, 1.01], "Zn102": [2.97, 2.49, 1.53], "Zn103": [9.54, 2.65, 6.36], "Zn104": [2.14, 6.77, 9.43], "Sn105": [5.61, 6.95, 5.17]}}, "gap_in_hse06_ev": 2.5, "gap_in_r2scan_ev": 1.34, "levels": [{"charges": "+1/0", "above_valence_edge_in_hse06_ev": null, "below_conduction_edge_in_hse06_ev": null, "notes_on_hse06": ["Here there is no value, as a carrier is spread over the cell at charge 0."]}, {"charges": "0/−1", "above_valence_edge_in_hse06_ev": null, "below_conduction_edge_in_hse06_ev": null, "notes_on_hse06": ["Here there is no value, as a carrier is spread over the cell at charge 0."]}, {"charges": "+1/−1", "above_valence_edge_in_hse06_ev": 3.29, "below_conduction_edge_in_hse06_ev": -0.78, "notes_on_hse06": ["Here it lies above the conduction edge, so charge −1 is at best metastable."]}], "vertical_levels": [{"from_charge": "−1", "to_charge": "0", "above_valence_edge_in_hse06_ev": 1.22, "below_conduction_edge_in_hse06_ev": 1.28}], "states_in_hse06": [{"charge": "+1", "unpaired_electrons": 0, "lowest_of_the_charges_tried_at_fermi_levels": "throughout the gap", "formation_energy_in_r2scan_ev": -0.97, "correction_included_in_hse06_ev": 0.16, "bonds_of_the_added_Sn": "O at 2.01, O at 2.04, O at 2.08, O at 2.09, O at 2.11, O at 2.28 Å", "unpaired_electrons_tried_in_either_method": [0], "starts": {"HSE06": 1, "r²SCAN": 6}, "largest_force_ev_per_angstrom": 0.015, "relaxed_positions_of_atoms_that_moved_over_0.15_angstrom": {"Ga3": [9.77, 3.78, 11.57], "Ga4": [6.82, 7.88, 2.0], "In18": [7.13, 4.85, 2.75], "O38": [8.1, 6.61, 2.07], "O49": [9.1, 3.94, 2.51], "O61": [4.21, 7.49, 6.4], "O69": [9.48, 0.5, 2.16], "O71": [4.44, 11.29, 2.11], "O76": [6.94, 2.6, 2.52], "O77": [5.19, 4.89, 4.7], "O85": [4.38, 2.88, 2.54], "Zn99": [5.47, 1.42, 3.12], "Zn101": [5.61, 2.97, 1.01], "Zn102": [2.8, 2.5, 1.57], "Sn105": [5.75, 6.84, 5.15]}}, {"charge": "0", "unpaired_electrons": 1, "carriers": "some spread over the cell", "bonds_of_the_added_Sn": "O at 2.02, O at 2.04, O at 2.09, O at 2.09, O at 2.12, O at 2.27 Å", "atoms_with_most_spin": [{"atom": "In21", "spin": 0.04, "from_the_added_atom_angstrom": 3.1, "bonds": "O at 2.04, O at 2.11, O at 2.12, O at 2.24, O at 2.37 Å"}], "unpaired_electrons_tried_in_either_method": [1], "starts": {"HSE06": 3, "r²SCAN": 15}, "largest_force_ev_per_angstrom": 0.017, "relaxed_positions_of_atoms_that_moved_over_0.15_angstrom": {"Ga4": [6.82, 7.88, 1.99], "In18": [7.12, 4.85, 2.76], "O38": [8.1, 6.61, 2.07], "O49": [9.1, 3.94, 2.52], "O61": [4.19, 7.52, 6.38], "O69": [9.48, 0.5, 2.16], "O71": [4.43, 11.28, 2.1], "O76": [6.94, 2.58, 2.5], "O77": [5.19, 4.88, 4.68], "O85": [4.38, 2.88, 2.54], "Zn99": [5.47, 1.42, 3.11], "Zn101": [5.6, 2.98, 1.01], "Zn102": [2.8, 2.5, 1.57], "Sn105": [5.74, 6.85, 5.15]}}, {"charge": "−1", "unpaired_electrons": 0, "carriers": "on or beside the defect", "correction_included_in_hse06_ev": 0.09, "bonds_of_the_added_Sn": "O at 2.21, O at 2.21, O at 2.29, O at 2.33 Å", "other_minima": [{"uncorrected_energy_over_this_in_hse06_ev": -0.46, "unpaired_electrons": 0, "carriers": "some spread over the cell"}, {"uncorrected_energy_over_this_in_hse06_ev": 0.08, "unpaired_electrons": 2, "carriers": "some away from the defect"}], "unpaired_electrons_tried_in_either_method": [0, 2], "starts": {"HSE06": 3, "r²SCAN": 33}, "largest_force_ev_per_angstrom": 0.047, "relaxed_positions_of_atoms_that_moved_over_0.15_angstrom": {"Ga8": [8.86, 10.1, 2.9], "Ga10": [5.94, 10.01, 4.43], "Ga13": [0.49, 0.92, 0.95], "In18": [7.06, 4.88, 2.76], "In21": [6.56, 3.87, 5.94], "O30": [0.71, 2.84, 11.26], "O39": [5.46, 7.05, 2.94], "O46": [1.71, 1.05, 2.39], "O47": [6.72, 9.85, 6.06], "O49": [9.11, 3.96, 2.51], "O50": [8.43, 11.21, 4.44], "O52": [6.76, 8.41, 8.44], "O55": [5.55, 0.63, 4.62], "O57": [6.27, 5.73, 7.04], "O61": [4.15, 7.43, 6.61], "O66": [7.89, 2.46, 5.32], "O69": [9.41, 0.6, 1.94], "O76": [6.95, 2.63, 2.43], "O82": [6.98, 9.57, 2.92], "O85": [4.35, 2.86, 2.41], "O88": [7.8, 5.32, 4.74], "Zn91": [7.47, 0.59, 6.05], "Zn94": [2.95, 9.49, 5.7], "Zn99": [5.48, 1.4, 2.9], "Zn101": [5.6, 3.04, 0.92], "Zn102": [2.73, 2.54, 1.52], "Sn105": [5.86, 6.89, 5.11]}}]}